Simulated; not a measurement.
{"formula": "CaPdIn", "space_group": "Pnma", "property": "relaxed structure and formation energy", "method": {"name": "r²SCAN", "program": "dft", "known_error": "On alloys and other crystals with few anions or none in our tests, it missed measured formation enthalpies by 0.05 eV per atom and volumes by 1.5% on average."}, "notes": ["A learned potential took the relaxation's first steps, and DFT finished it. No distortion of lower symmetry was looked for, except any that an order of spins or orbitals brings, so the crystal may be unstable against one.", "The hull is built from a list of measured and predicted phases of these elements, in the same method. Most of those were relaxed by a learned potential and then loosely by DFT, which in a few left the potential's cell as it was.", "In our tests the cohesive energies of 22 transition metals missed by 0.4 eV per atom on average, and a compound carries its elements' errors in proportion.", "The states at the Fermi level are averaged over about 0.1 eV."], "values": {"formation_energy_eV_per_atom": -0.771, "energy_above_hull_meV_per_atom": 0, "cohesive_energy_eV_per_atom": 3.63, "band_gap_eV": 0.0, "states_at_fermi_level_per_eV_per_atom": 0.44, "unenhanced_sommerfeld_coefficient_mJ_per_K2_per_mol_of_atoms": 1.03, "density_g_per_cm3": 6.39, "volume_Å3_per_atom": 22.62, "magnetic_order": "none", "dimensions_of_bonding": 3, "is_polar": false, "nearest_neighbours_Å": {"Pd–In": 2.78, "Ca–Pd": 3.1}, "neighbours": {"Ca": "5 Pd (2 at 3.10, 1 at 3.11 and 2 at 3.15 Å), 6 In at 3.35 to 3.48 Å and 4 Ca (2 at 3.76 and 2 at 3.85 Å)", "Pd": "4 In (3 at 2.78 and 1 at 2.81 Å) and 5 Ca (2 at 3.10, 1 at 3.11 and 2 at 3.15 Å)", "In": "4 Pd (3 at 2.78 and 1 at 2.81 Å), 2 In at 3.25 Å and 6 Ca at 3.35 to 3.48 Å [distorted cuboctahedron]"}, "lowest_mixture_of_other_formulas": [{"formula": "Ca2Pd2In", "space_group": "C2/c", "share_of_atoms": 0.556, "formation_energy_eV_per_atom": -0.768, "structure_is_from": "the Materials Project"}, {"formula": "CaPdIn2", "space_group": "Cmcm", "share_of_atoms": 0.444, "formation_energy_eV_per_atom": -0.715, "structure_is_from": "the Materials Project"}], "energy_above_that_mixture_meV_per_atom": -26}, "structure": {"cell": {"a": 7.314, "b": 4.393, "c": 8.45}, "sites": [["Ca", "4c", 0.0325, 0.25, 0.1785], ["Pd", "4c", 0.2696, 0.25, 0.8734], ["In", "4c", 0.1471, 0.25, 0.5622]], "relaxed_in": "r²SCAN", "before_relaxation": {"source": "a calculated one from the Materials Project", "space_group": "Pnma", "cell": {"a": 7.31, "b": 4.42, "c": 8.43}, "sites": [["Ca", "4c", 0.033, 0.25, 0.1776], ["Pd", "4c", 0.2686, 0.25, 0.8719], ["In", "4c", 0.1448, 0.25, 0.5617]]}}, "notes_on_the_results": {"notes": ["The formation energy is relative to fcc Ca, fcc Pd (ferromagnetic in r²SCAN, unlike the real metal; the moments lower it by about 10 meV per atom) and tetragonal In.", "Learned potentials relaxed some other structures of this formula and put them higher, and DFT didn't calculate them. The nearest is in space group Pbcm, and is estimated to lie about 60 meV per atom higher.", "The relaxed crystal is itself among the listed phases, one from the Materials Project, and the Materials Project or the COD lists a sample in its space group.", "No lower state came from starting with parallel or opposed spins."]}, "run_times": {"relaxation_and_ground_state": ["r²SCAN single point, 8 runs (12 atoms): from 8 s (128 k-points, light settings) to 68 s (128 k-points, spin-polarised, light settings) on 4 vCPUs (AMD EPYC), summing to 5.5 min.", "r²SCAN single point, 3 runs (spin-polarised, light settings): from 20 s (12 atoms, 128 k-points) to 55 s (24 atoms, 64 k-points) on 16 vCPUs, summing to 2.1 min.", "r²SCAN relaxation (12 atoms, 144 k-points, 5 steps): 18 s on 16 vCPUs (AMD EPYC).", "r²SCAN single point with band energies (12 atoms, 168 k-points, bands at 170 k-points): 19 s on 16 vCPUs (AMD EPYC).", "Together these used 66 vCPU-minutes."]}}